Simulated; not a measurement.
{"formula": "BaRuO3", "space_group": "P6_3/mmc", "property": "pair of antisites", "of": {"defect": "Ba and Ru on each other's sites", "charge": 0}, "method": {"name": "r²SCAN supercell, relaxed in a fixed cell", "program": "dft", "known_error": "It wasn't checked against measurement; in seven tests a larger cell changed it by up to 0.34 eV, and may change it by more where the two atoms aren't neighbours or leave their sites."}, "notes": ["Those differ slightly, which adds to the error of any difference between the runs, and can by itself fail a check.", "Two nearby atoms of unlike elements, from among Ba and Ru, were exchanged in a ferromagnetic supercell of 90 atoms that repeats every 9.9 Å, and all atoms were relaxed in the fixed cell.", "An element's sites are numbered in the order in which the structure lists them.", "The remaining notes are on the crystal's structure and ground state.", "The measured crystal that matches it was made under high pressure, and may be only metastable at normal pressure.", "Without a U, r²SCAN can turn an insulating oxide or halide with moments into a metal.", "r²SCAN can give a metal moments that are too large, or that the real one lacks, and can choose the wrong order."], "caution": "The crystal's structure or ground state is in some doubt; see the notes after the results.", "structure": {"cell": {"a": 5.744, "c": 14.124}, "sites": [["Ba", "2b", 0, 0, 0.25], ["Ba", "4f", "1/3", "2/3", 0.0906], ["Ru", "2a", 0, 0, 0], ["Ru", "4f", "1/3", "2/3", 0.6564], ["O", "6h", 0.5148, 0.0296, 0.25], ["O", "12k", 0.1645, 0.329, 0.5801]], "relaxed_in": "r²SCAN", "starting_structure": "a measured one from the Crystallography Open Database"}, "values": {"energy_to_exchange_two_nearby_atoms_eV": 7.15}, "ground_state": {"method": "r²SCAN", "program": "dft", "energy_above_hull_meV_per_atom": 0, "magnetic_order": "ferromagnetic"}, "notes_on_the_results": {"notes": ["The cheapest pair that stays exchanged is Ba1–Ru2 (3.57 Å), whose exchange takes 7.15 eV.", "The mean distance to the atoms that were nearest to each site goes from 2.89 to 2.96 Å with Ru on Ba1's site (12 O, which end at 1.96 to 3.90 Å) and from 2.00 to 2.50 Å with Ba on Ru2's site (6 O, which end at 2.29 to 2.78 Å). The distances that shorten by 0.4 Å or more, to under 3.6 Å, are 1 Ba–Ru from 3.57 to 3.10 Å, 4 O–Ru from 2.89 to 2.00 Å, 1 Ru–Ru from 3.57 to 2.71 Å, 3 Ba–Ru from 4.00 to 3.58 Å, 2 Ba–O from 4.40 to 3.44 Å, 2 O–O from 4.15 to 3.28 Å and 2 more, which may include new bonds. Besides, 1 Ru, 1 Ba and 1 O move by 0.7 to 1.2 Å.", "The exchanged atoms' moments: Ru +0.6 μB, against +1.1 on its own site. Each is counted in a sphere whose size follows the atom's shortest bond, so part of a change can come from that.", "A learned potential (PET-OMat) gave DFT its first guesses, and looked for other minima only for other pairs. Also relaxed: Ba2–Ru1 (3.56 Å), 0.17 eV higher; Ba2–Ru2 (4.88 Å) from a pushed guess, 0.36 eV higher; Ba2–Ru2 (4.88 Å) from its first guess, 1.30 eV higher. Part of that comparison is only on the relaxation's coarser k-points. The calculation didn't finish for a second starting structure for Ba2–Ru2 (3.44 Å), which might be lower. Ba2–Ru2 (3.44 Å) and Ba2–Ru2 (3.49 Å) don't count, since on relaxing one of the two atoms goes back to its own site. A further pair was relaxed only with that potential, which can't rule out Ba1–Ru1 (3.53 Å).", "The remaining notes are on the crystal's structure and ground state.", "The Ru ions lie on a symmetry axis and, by a rough count from the net moment, may have their d level partly filled, and no run started from a Jahn–Teller distortion that alternates from ion to ion. So r²SCAN could have missed a gap that needs such a distortion, or an order of the orbitals or charges.", "The ground state leaves out spin–orbit coupling, which is strong on Ru, and can change or remove the moments, and with them the order and any gap."]}, "run_times": {"this_property": ["The learned potential PET-OMat, relaxations of a supercell with an antisite pair, 2 runs (90 atoms): 62 s (5 defect positions) and 1.9 min (1 defect position) on 16 vCPUs.", "r²SCAN relaxation in a fixed cell, 7 runs (90 atoms, 18 k-points, spin-polarised): from 3.3 min (6 steps) to 23 min (20 steps) on 16 vCPUs (AMD EPYC), summing to 53 min.", "r²SCAN single point, 8 runs (90 atoms, 18 k-points, spin-polarised): 1.7 to 3.6 min each on 16 vCPUs (AMD EPYC), summing to 22 min.", "r²SCAN single point (30 atoms, 54 k-points, spin-polarised): 18 s on 4 vCPUs (AMD EPYC 9R05).", "r²SCAN single point (30 atoms, 432 k-points, spin-polarised): 4 s on one H100 GPU.", "r²SCAN single point, 2 runs (90 atoms, 144 k-points, spin-polarised): 10 to 17 min each on 32 vCPUs.", "r²SCAN relaxation in a fixed cell, 3 runs (90 atoms, 18 k-points, spin-polarised): from 64 min to 1.9 h (both of those: 12 steps) on 16 vCPUs (AMD EPYC), summing to 4.1 h.", "r²SCAN relaxation in a fixed cell, with its SCF unconverged (90 atoms, 18 k-points, spin-polarised): 33 min on 16 vCPUs (AMD EPYC).", "r²SCAN relaxation in a fixed cell, unfinished (90 atoms, 18 k-points, spin-polarised): 5.0 h on 32 vCPUs (AMD EPYC).", "Together these used 270 vCPU-hours and 4 s of an H100.", "Its runs, timed or not, include those on the perfect crystal."]}}